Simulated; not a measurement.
{"formula": "Y5BSe4", "space_group": "I4/m", "property": "band gap", "method": {"name": "HSE06, without phonons or spin–orbit coupling", "program": "dft", "known_error": "In our tests HSE06 closed several narrow gaps, of up to 0.3 eV, and an optical one of 0.75 eV. A zero can also be false where the real crystal has a lower symmetry."}, "notes": ["The calculation keeps the crystal's symmetry, so it could miss a gap that needs orbitals or charges to order, or atoms to pair."], "values": {"band_gap_eV": 0.0}, "structure": {"cell": {"a": 9.043, "c": 5.69}, "sites": [["Y", "2a", 0, 0, 0], ["Y", "8h", 0.2303, 0.4085, 0], ["B", "2b", 0, 0, 0.5], ["Se", "8h", 0.0933, 0.6956, 0]], "relaxed_in": "r²SCAN", "starting_structure": "a calculated one from the Alexandria database"}, "ground_state": {"method": "r²SCAN", "program": "dft", "energy_above_hull_meV_per_atom": 15, "band_gap_eV": 0.0, "magnetic_order": "none"}, "run_times": {"this_property": ["HSE06 single point with band energies (10 atoms, 81 k-points, bands at 7 k-points): 25 s on 16 vCPUs (AMD EPYC)."]}}